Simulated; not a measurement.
{"material": "PtSn₄ on ZnO(10-10)", "family": "contacts to zinc oxide and gallium oxide", "design": {"semiconductor": "ZnO", "face": "(10-10)", "contact": "PtSn4"}, "name": "PtSn₄ on ZnO(10-10)", "semiconductor": "ZnO", "semiconductor_face": "(10-10)", "contact": "PtSn4", "contact_structure": "relaxed from COD 1522862", "contact_space_group": "Ccce", "spin": "none, so any magnetic order is left out", "terminating_element": null, "segregated_element": null, "method": "Periodic cells of alternating semiconductor and contact, each with two interfaces and its own orientation of the contact, which takes the strain. The learned potential PET-MAD chose each cell's endings and arrangement. Our DFT code then relaxed all but the semiconductor's middle in r²SCAN (PAW, 480 eV). A barrier joins r²SCAN's Fermi level to the bulk's HSE06 band edges through the electrostatic potential in that middle, with spin–orbit coupling in the valence edge. It and the interface energy are means of the cell's two interfaces. The interface energy is against the bulk semiconductor and the strained contact, whose strain energy is the learned potential's, at the chemical potentials given, which are in the middle of any range that is left free, and against the pure element for any added atoms. That with no reservoir has each cell at the potentials that favour it least, of those that the two crystals allow. A relaxation has settled once its forces are under 0.12 eV/Å and the next step promises under 0.03 eV, or once they are under 0.35 eV/Å and two steps have gained under 0.03 eV.", "check_against_measurements": {"summary": "This method failed its comparison with measurements on such contacts. Against published electron barriers of 28 contacts on ZnO and β-Ga₂O₃, it was 0.57 eV off (root mean square), and 0.28 eV too low on average. The difference between two contacts was 0.75 eV off, which is worse than the 0.25 eV of predicting none, as it makes barriers vary with the metal far more than measured ones do. Compounds and interface energies are unchecked. That comparison came before the search was made to favour stoichiometric faces, and a rerun of most of its cases was still worse than predicting none. The calculated gaps of ZnO and β-Ga₂O₃ are only 2.50 and 4.19 eV, against a measured 3.35 (as quoted in Allen's thesis, University of Canterbury, 2008) and 4.88 (as quoted by Mock et al., Physical Review B 96, 245205, 2017), so hole barriers are probably too low. So these values are this method's, and aren't known to be a real contact's.", "properties": {}}, "notes": ["with one cell, the barrier is that of the arrangement found, and another search could give a different one", "every interface is clean and at 0 K; the search lets the outer 3 to 4 Å of each crystal mix, which for a reactive metal can take up most or all of the contact, as that may be only 11 Å thick", "the search is short and can miss the lowest arrangement, and the barriers have no image lowering or band bending", "the k-mesh is shifted to leave out the zone's centre, so states at a band's very edge aren't sampled; a negative barrier means that the Fermi level lies in the band, and its size is rough", "VASP supplied the band edges' small steps from the k-mesh to the true extrema, and the spin–orbit shift", "in choosing the cells, any more or less O than a stoichiometric face has was priced at whichever end of the semiconductor's range of chemical potentials favours it least"], "caution": "Some of these results are doubtful; see the notes after them.", "electron_barrier_eV": -0.09, "hole_barrier_eV": 2.59, "hse06_band_gap_eV": 2.5, "interface_energy_J_per_m2": 0.86, "interface_energy_with_no_reservoir_J_per_m2": 0.91, "values_are": "means over the cells", "cells_without_a_result": 0, "barrier_standard_error_eV": 0.27, "barrier_standard_error_is": "from the 0.27 eV by which such a contact's cells usually scatter", "chemical_potentials_against_the_elements_eV": {"Zn": -1.64, "O": -1.64, "Pt": -0.8, "Sn": -0.2}, "cells": [{"contact_face": "(130)", "contact_strains_percent": [-0.2, -6.5], "area_angstrom2": 67.7, "formula": "O64Pt8Sn30Zn64", "electron_barrier_eV": -0.09, "hole_barrier_eV": 2.59, "interface_energy_J_per_m2": 0.86, "rough_electron_barriers_at_the_semiconductors_upper_and_lower_faces_from_the_field_in_its_middle_eV": [0.05, -0.24], "k_mesh": [4, 2, 1], "largest_force_eV_per_angstrom": 0.087, "relaxation_settled": true, "thickest_mixed_layer_angstrom": 0.0, "contact_atoms": 38, "contact_atoms_over_3.6_angstrom_from_the_semiconductors": 24, "structure_from_the_learned_potential": {"lattice_angstrom": [[3.239, 5.226, 0.0], [-9.716, 5.226, 0.0], [-0.332, -0.201, 36.462]], "species": ["Sn", "Pt", "Sn", "Sn", "Sn", "Pt", "Sn", "Sn", "Sn", "Sn", "Sn", "Zn", "Zn", "Zn", "O", "O", "O", "Zn", "O", "O", "O", "Zn", "O", "O", "Zn", "Zn", "Zn", "Zn", "Zn", "O", "O", "O", "Zn", "Zn", "O", "O", "O", "O", "O", "Zn", "Zn", "Zn", "Zn", "Zn", "O", "Zn", "O", "Zn", "O", "Zn", "O", "Zn", "O", "Zn", "O", "Zn", "O", "Zn", "O", "Zn", "O", "Zn", "O", "Zn", "O", "Zn", "O", "Zn", "O", "Zn", "O", "Zn", "O", "Zn", "O", "Zn", "O", "Zn", "O", "Zn", "O", "Zn", "O", "Zn", "O", "Zn", "O", "Zn", "O", "Zn", "O", "Zn", "O", "Zn", "O", "Zn", "O", "Zn", "O", "Zn", "O", "Zn", "O", "Zn", "O", "Zn", "O", "Zn", "Zn", "Zn", "Zn", "O", "O", "O", "O", "O", "Zn", "O", "Zn", "O", "O", "Zn", "Zn", "Zn", "Zn", "O", "Zn", "Zn", "O", "O", "O", "O", "O", "Zn", "Zn", "Zn", "O", "O", "Zn", "Sn", "Sn", "Sn", "Pt", "Sn", "Pt", "Sn", "Sn", "Pt", "Sn", "Sn", "Sn", "Sn", "Pt", "Sn", "Sn", "Sn", "Sn", "Pt", "Sn", "Sn", "Sn", "Sn", "Pt", "Sn", "Sn", "Sn"], "cartesian_positions_angstrom": [[-0.484, 1.778, -15.229], [-7.458, 6.434, -15.383], [-5.894, 4.202, -14.769], [-4.924, 7.119, -14.806], [-0.934, 5.095, -13.433], [1.746, 5.354, -13.216], [-8.483, 5.422, -12.995], [-2.111, 2.61, -12.432], [-7.646, 8.123, -12.292], [-1.879, 7.764, -12.272], [-4.838, 7.231, -11.909], [1.634, 5.301, -10.522], [-1.621, 5.193, -10.358], [-8.081, 5.179, -10.298], [-1.662, 3.193, -10.352], [1.655, 3.271, -10.21], [-4.892, 3.235, -10.223], [-4.871, 5.204, -10.246], [-4.832, 8.426, -10.102], [0.009, 5.817, -9.455], [-0.014, 0.614, -9.426], [-0.004, 2.588, -9.395], [-3.19, 5.783, -9.321], [-6.511, 5.814, -9.294], [-3.241, 2.562, -9.31], [-6.509, 7.796, -9.218], [-3.209, 7.761, -9.19], [0.013, 5.202, -7.53], [-6.491, 10.459, -7.513], [-0.014, 3.22, -7.535], [-3.239, 3.203, -7.479], [-6.484, 8.478, -7.411], [-3.226, 5.18, -7.418], [-6.492, 5.198, -7.4], [-3.225, 8.448, -7.388], [1.607, 5.842, -6.577], [-1.589, 5.823, -6.557], [-4.85, 5.843, -6.539], [-8.128, 5.86, -6.549], [1.584, 2.617, -6.524], [-1.604, 2.595, -6.538], [-4.87, 7.824, -6.49], [-1.593, 7.798, -6.492], [-1.614, 5.222, -4.656], [-1.619, 3.241, -4.691], [1.619, 5.238, -4.675], [1.614, 3.255, -4.677], [-4.858, 5.228, -4.646], [-4.854, 3.25, -4.665], [-8.102, 5.238, -4.66], [-4.858, 8.485, -4.656], [-3.239, 2.62, -3.74], [0.0, 5.866, -3.74], [0.0, 2.62, -3.74], [0.0, 0.64, -3.74], [-3.239, 7.846, -3.74], [-3.239, 5.866, -3.74], [-6.478, 7.846, -3.74], [-6.478, 5.866, -3.74], [0.0, 5.233, -1.87], [0.0, 3.253, -1.87], [0.0, 0.008, -1.87], [-6.478, 8.479, -1.87], [-3.239, 5.233, -1.87], [-3.239, 3.253, -1.87], [-6.478, 5.233, -1.87], [-3.239, 8.479, -1.87], [-1.619, 2.62, -0.935], [1.619, 5.866, -0.935], [1.619, 2.62, -0.935], [-8.097, 5.866, -0.935], [-4.858, 2.62, -0.935], [-1.619, 5.866, -0.935], [-4.858, 7.846, -0.935], [-4.858, 5.866, -0.935], [1.619, 5.233, 0.935], [1.619, 3.253, 0.935], [-8.097, 5.233, 0.935], [-4.858, 8.479, 0.935], [-1.619, 5.233, 0.935], [-1.619, 3.253, 0.935], [-4.858, 5.233, 0.935], [-4.858, 3.253, 0.935], [0.0, 2.62, 1.87], [0.0, 0.64, 1.87], [-6.478, 7.846, 1.87], [-6.478, 5.866, 1.87], [-3.239, 2.62, 1.87], [0.0, 5.866, 1.87], [-3.239, 7.846, 1.87], [-3.239, 5.866, 1.87], [0.0, 0.008, 3.74], [-6.478, 8.479, 3.74], [-6.478, 5.233, 3.74], [-3.239, 8.479, 3.74], [0.0, 5.233, 3.74], [0.0, 3.253, 3.74], [-3.239, 5.233, 3.74], [-3.239, 3.253, 3.74], [1.617, 2.635, 4.678], [-8.1, 5.879, 4.652], [-4.863, 7.841, 4.644], [-4.856, 5.864, 4.659], [-1.616, 2.611, 4.664], [1.617, 5.855, 4.691], [-4.852, 2.62, 4.664], [-1.617, 5.867, 4.67], [-4.856, 5.213, 6.502], [-1.582, 5.205, 6.512], [-8.136, 5.24, 6.496], [1.606, 5.224, 6.555], [-4.87, 8.483, 6.518], [-4.818, 3.233, 6.564], [1.601, 3.242, 6.568], [-1.603, 3.228, 6.552], [-6.492, 5.882, 7.379], [-3.251, 7.825, 7.374], [-3.221, 5.853, 7.41], [-6.475, 7.866, 7.464], [-0.014, 5.833, 7.519], [-0.002, 0.609, 7.493], [-3.187, 2.576, 7.487], [-0.008, 2.595, 7.524], [-6.553, 5.248, 9.193], [-3.201, 5.163, 9.22], [-3.254, 8.498, 9.261], [0.067, 5.178, 9.4], [3.144, 5.217, 9.367], [-6.443, 8.434, 9.378], [-0.012, 3.205, 9.404], [-3.16, 3.221, 9.412], [-4.866, 5.858, 10.016], [-1.655, 5.894, 10.236], [-1.624, 7.83, 9.991], [-4.8, 7.883, 10.326], [-8.079, 7.857, 10.32], [1.608, 5.847, 10.286], [-8.115, 5.818, 10.28], [-1.554, 2.527, 10.566], [-5.143, 5.546, 12.095], [-8.018, 4.908, 12.235], [-1.94, 5.665, 12.325], [-3.789, 7.661, 12.844], [-4.14, 2.973, 13.264], [-1.474, 3.238, 13.09], [1.206, 3.278, 12.858], [-1.134, 0.716, 13.933], [-8.111, 6.345, 14.501], [-6.397, 4.171, 14.993], [-5.482, 7.192, 14.938], [-1.367, 4.215, 15.627], [-0.655, 7.267, 16.069], [1.031, 5.216, 16.447], [-6.014, 9.892, 16.384], [-8.377, 7.793, 16.706], [-3.464, 6.353, 17.038], [-5.691, 4.061, 17.856], [-2.953, 3.825, 17.954], [-1.189, 1.748, 18.208], [-0.381, 4.74, 18.78], [-6.431, 6.775, 18.75], [-5.623, 9.71, 19.368], [-3.774, 7.613, 19.495], [-0.897, 7.489, 20.02], [-3.077, 5.074, 20.546], [1.474, 3.697, 20.898]]}, "structure_relaxed_in_r2scan": {"lattice_angstrom": [[3.239, 5.226, 0.0], [-9.716, 5.226, 0.0], [-0.358, -0.186, 36.38]], "species": ["Sn", "Pt", "Sn", "Sn", "Sn", "Pt", "Sn", "Sn", "Sn", "Sn", "Sn", "Zn", "Zn", "Zn", "O", "O", "O", "Zn", "O", "O", "O", "Zn", "O", "O", "Zn", "Zn", "Zn", "Zn", "Zn", "O", "O", "O", "Zn", "Zn", "O", "O", "O", "O", "O", "Zn", "Zn", "Zn", "Zn", "Zn", "O", "Zn", "O", "Zn", "O", "Zn", "O", "Zn", "O", "Zn", "O", "Zn", "O", "Zn", "O", "Zn", "O", "Zn", "O", "Zn", "O", "Zn", "O", "Zn", "O", "Zn", "O", "Zn", "O", "Zn", "O", "Zn", "O", "Zn", "O", "Zn", "O", "Zn", "O", "Zn", "O", "Zn", "O", "Zn", "O", "Zn", "O", "Zn", "O", "Zn", "O", "Zn", "O", "Zn", "O", "Zn", "O", "Zn", "O", "Zn", "O", "Zn", "O", "Zn", "Zn", "Zn", "Zn", "O", "O", "O", "O", "O", "Zn", "O", "Zn", "O", "O", "Zn", "Zn", "Zn", "Zn", "O", "Zn", "Zn", "O", "O", "O", "O", "O", "Zn", "Zn", "Zn", "O", "O", "Zn", "Sn", "Sn", "Sn", "Pt", "Sn", "Pt", "Sn", "Sn", "Pt", "Sn", "Sn", "Sn", "Sn", "Pt", "Sn", "Sn", "Sn", "Sn", "Pt", "Sn", "Sn", "Sn", "Sn", "Pt", "Sn", "Sn", "Sn"], "cartesian_positions_angstrom": [[-0.441, 1.697, -15.258], [-7.416, 6.398, -15.281], [-5.933, 4.139, -14.734], [-4.829, 6.981, -14.784], [-0.93, 5.135, -13.353], [1.738, 5.402, -13.2], [-8.502, 5.351, -12.925], [-2.13, 2.662, -12.449], [-7.634, 8.127, -12.334], [-1.864, 7.778, -12.244], [-4.835, 7.366, -11.928], [1.627, 5.316, -10.547], [-1.617, 5.23, -10.378], [-8.084, 5.192, -10.264], [-1.661, 3.23, -10.358], [1.647, 3.291, -10.24], [-4.887, 3.301, -10.183], [-4.869, 5.27, -10.295], [-4.85, 8.457, -10.021], [0.015, 5.85, -9.456], [-0.036, 0.633, -9.415], [-0.008, 2.606, -9.423], [-3.18, 5.816, -9.331], [-6.509, 5.847, -9.29], [-3.238, 2.603, -9.321], [-6.535, 7.825, -9.212], [-3.202, 7.798, -9.187], [0.014, 5.219, -7.555], [-6.497, 10.473, -7.524], [-0.014, 3.237, -7.544], [-3.234, 3.221, -7.472], [-6.498, 8.496, -7.392], [-3.227, 5.199, -7.451], [-6.488, 5.211, -7.422], [-3.223, 8.464, -7.365], [1.602, 5.856, -6.573], [-1.588, 5.831, -6.56], [-4.847, 5.855, -6.54], [-8.128, 5.868, -6.55], [1.574, 2.623, -6.528], [-1.6, 2.608, -6.547], [-4.876, 7.835, -6.497], [-1.588, 7.806, -6.496], [-1.614, 5.225, -4.67], [-1.618, 3.244, -4.687], [1.619, 5.24, -4.686], [1.612, 3.258, -4.67], [-4.858, 5.23, -4.66], [-4.853, 3.253, -4.657], [-8.102, 5.239, -4.672], [-4.859, 8.487, -4.649], [-3.239, 2.62, -3.74], [0.0, 5.866, -3.74], [0.0, 2.62, -3.74], [0.0, 0.64, -3.74], [-3.239, 7.846, -3.74], [-3.239, 5.866, -3.74], [-6.478, 7.846, -3.74], [-6.478, 5.866, -3.74], [0.0, 5.233, -1.87], [0.0, 3.253, -1.87], [0.0, 0.008, -1.87], [-6.478, 8.479, -1.87], [-3.239, 5.233, -1.87], [-3.239, 3.253, -1.87], [-6.478, 5.233, -1.87], [-3.239, 8.479, -1.87], [-1.619, 2.62, -0.935], [1.619, 5.866, -0.935], [1.619, 2.62, -0.935], [-8.097, 5.866, -0.935], [-4.858, 2.62, -0.935], [-1.619, 5.866, -0.935], [-4.858, 7.846, -0.935], [-4.858, 5.866, -0.935], [1.619, 5.233, 0.935], [1.619, 3.253, 0.935], [-8.097, 5.233, 0.935], [-4.858, 8.479, 0.935], [-1.619, 5.233, 0.935], [-1.619, 3.253, 0.935], [-4.858, 5.233, 0.935], [-4.858, 3.253, 0.935], [0.0, 2.62, 1.87], [0.0, 0.64, 1.87], [-6.478, 7.846, 1.87], [-6.478, 5.866, 1.87], [-3.239, 2.62, 1.87], [0.0, 5.866, 1.87], [-3.239, 7.846, 1.87], [-3.239, 5.866, 1.87], [0.0, 0.008, 3.74], [-6.478, 8.479, 3.74], [-6.478, 5.233, 3.74], [-3.239, 8.479, 3.74], [0.0, 5.233, 3.74], [0.0, 3.253, 3.74], [-3.239, 5.233, 3.74], [-3.239, 3.253, 3.74], [1.617, 2.633, 4.685], [-8.1, 5.878, 4.648], [-4.862, 7.839, 4.655], [-4.856, 5.862, 4.659], [-1.618, 2.611, 4.678], [1.616, 5.855, 4.687], [-4.851, 2.617, 4.674], [-1.618, 5.863, 4.67], [-4.853, 5.209, 6.512], [-1.589, 5.199, 6.524], [-8.133, 5.233, 6.499], [1.596, 5.228, 6.563], [-4.861, 8.476, 6.523], [-4.818, 3.232, 6.56], [1.598, 3.243, 6.566], [-1.622, 3.222, 6.56], [-6.493, 5.883, 7.375], [-3.238, 7.816, 7.398], [-3.225, 5.844, 7.424], [-6.476, 7.862, 7.468], [-0.022, 5.832, 7.52], [-0.003, 0.608, 7.479], [-3.206, 2.576, 7.533], [-0.015, 2.593, 7.526], [-6.546, 5.245, 9.196], [-3.202, 5.165, 9.249], [-3.232, 8.497, 9.26], [0.037, 5.188, 9.425], [3.137, 5.213, 9.363], [-6.444, 8.429, 9.372], [-0.024, 3.212, 9.391], [-3.19, 3.218, 9.439], [-4.873, 5.86, 10.036], [-1.664, 5.893, 10.269], [-1.644, 7.861, 10.155], [-4.79, 7.884, 10.303], [-8.089, 7.852, 10.305], [1.601, 5.864, 10.267], [-8.124, 5.814, 10.259], [-1.551, 2.536, 10.553], [-5.159, 5.612, 12.13], [-7.992, 4.961, 12.239], [-1.987, 5.69, 12.365], [-3.772, 7.716, 12.775], [-4.113, 3.036, 13.184], [-1.437, 3.258, 13.07], [1.225, 3.289, 12.828], [-1.096, 0.73, 13.87], [-8.065, 6.378, 14.513], [-6.336, 4.207, 14.952], [-5.447, 7.257, 14.95], [-1.398, 4.238, 15.602], [-0.671, 7.304, 16.032], [1.022, 5.262, 16.402], [-6.019, 9.956, 16.371], [-8.328, 7.837, 16.733], [-3.502, 6.35, 16.988], [-5.689, 4.089, 17.796], [-2.964, 3.815, 17.93], [-1.158, 1.779, 18.146], [-0.392, 4.754, 18.73], [-6.428, 6.788, 18.74], [-5.647, 9.727, 19.334], [-3.809, 7.646, 19.439], [-0.95, 7.507, 20.009], [-3.013, 5.074, 20.482], [1.393, 3.692, 20.853]]}}], "notes_on_the_results": {"notes": ["at electron barriers under 0.37 eV the Fermi level is inside r²SCAN's own conduction band, whose electrons may hold the barrier up"]}, "run_times": ["structure search with the learned potential PET-MAD (166 atoms): 779 s on 16 vCPUs (AMD EPYC).", "r²SCAN relaxation in our DFT code (166 atoms): 169 s on 16 vCPUs (AMD EPYC).", "r²SCAN single point in our DFT code (166 atoms): 379 s on 16 vCPUs (AMD EPYC)."]}